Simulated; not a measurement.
{"formula": "SrAl2SnSi", "space_group": "P3m1", "property": "Mössbauer parameters", "of": {"nucleus": "119Sn"}, "method": {"name": "r²SCAN", "program": "dft", "known_error": "In our tests its isomer shifts missed 27 measured ones by 0.12 mm/s on average, and its splittings were typically a quarter off, and too large for tin(II)."}, "notes": ["The parameters are for atoms at rest. Velocities are for the γ ray of 23.87 keV. The splitting has the sign of eQVzz, for the excited level's tabulated quadrupole moment Q of −132 mb (Stone, IAEA, INDC(NDS)-0833, 2021).", "The isomer shift is against CaSnO₃ or SnO₂, from the density at the nucleus by a straight line that is fitted to the measured shifts of 27 sites. How well it ranks similar crystals hasn't been tested.", "Spin–orbit coupling is left out, which can move the gradients at and beside Sn. In our tests it moved some heavy elements' by next to nothing, and Bi's in Bi₂Se₃ by over half."], "values": {"sites": {"Sn": {"isomer_shift_mm_per_s": 1.86, "quadrupole_splitting_mm_per_s": -0.14, "Vzz_1e21_V_per_m2": 1.71, "asymmetry": 0, "Vzz_axis": "along c (towards a neighbouring Al)"}}}, "structure": {"cell": {"a": 4.355, "c": 7.693}, "sites": [["Sr", "1a", 0, 0, 0], ["Al", "1b", "1/3", "2/3", 0.3499], ["Al", "1c", "2/3", "1/3", 0.5937], ["Sn", "1b", "1/3", "2/3", 0.7167], ["Si", "1c", "2/3", "1/3", 0.2612]], "relaxed_in": "r²SCAN", "starting_structure": "a calculated one from the Open Quantum Materials Database"}, "ground_state": {"method": "r²SCAN", "program": "dft", "energy_above_hull_meV_per_atom": 54, "magnetic_order": "none"}, "notes_on_the_results": {"notes": ["By Löwdin's projections, Sn's valence shell holds 1.23 s and 3.12 p electrons, of which the p orbital along the axis of Vzz holds 1.07 electrons, and the two across it 1.02 each on average. These counts move charge from anions to cations, so they compare only between sites with like neighbours, and to about 0.03 electron. In our tests an imbalance of under 0.2 electron followed the gradient poorly. In a few test crystals an s electron was worth about +3.6 mm/s of shift, and a p electron −0.4."]}, "run_times": {"this_property": ["r²SCAN single point with electric field gradients (5 atoms, 3,600 k-points): 13 s on 16 vCPUs (Intel Xeon).", "r²SCAN single point with electric field gradients (5 atoms, 1,944 k-points): 33 s on 4 vCPUs (Intel Xeon).", "r²SCAN single point (5 atoms, 972 k-points): 18 s on 4 vCPUs (Intel Xeon).", "Together these used 6.9 vCPU-minutes."]}}